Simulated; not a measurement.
{"formula": "Rb2(O2)Br2", "space_group": "P-3m1", "property": "magnetic ground state among collinear orders", "method": {"name": "r²SCAN+rVV10", "program": "dft", "known_error": "On insulators without a U in our tests, it told rightly whether a magnet has a net moment or is an antiferromagnet in 124 of 135, missed measured ordered moments by 0.4 μB on average, and gave an order to 9 of 22 that really have none. Its competing phases and elements may have used any of our builds. Put on one zero, their energies agreed within 0.13 meV per atom in nine of ten, but about one magnetic run in fifty ended in another state."}, "notes": ["The formula unit of a net moment is RbOBr.", "The moments are spins alone, and a site's is that within a sphere whose radius is about 0.4 of its atom's shortest bond.", "Where the moments lie on non-metals, the gap in r²SCAN+rVV10 can be far narrower than a hybrid functional's."], "caution": "Some of these results are doubtful; see the notes after them.", "structure": {"cell": {"a": 5.843, "c": 6.802}, "sites": [["Rb", "2d", "1/3", "2/3", 0.2494], ["Br", "2d", "1/3", "2/3", 0.7484], ["O", "2c", 0, 0, 0.089]], "relaxed_in": "r²SCAN+rVV10", "starting_structure": "a calculated one from the Alexandria database"}, "values": {"magnetic_order": "ferromagnetic", "kind_of_order_is_decided_in_this_method": false, "net_moment_μB_per_formula_unit": 1.0, "magnetisation_T": 0.12, "site_moments_μB": {"O": 0.57}, "list_of_orders": [{"order": "spins opposed in all of the O–O pairs at 5.59 Å and 2/3 at 5.84 Å", "energy_meV_per_magnetic_atom": -0.1}, {"order": "spins opposed in none of the O–O pairs at 5.59 Å and 2/3 at 5.84 Å", "energy_meV_per_magnetic_atom": -0.1}, {"order": "spins opposed in all of the O–O pairs at 5.59 Å and none at 5.84 Å", "energy_meV_per_magnetic_atom": 0.0}, {"order": "parallel spins", "energy_meV_per_magnetic_atom": 0}]}, "ground_state": {"method": "r²SCAN+rVV10", "program": "dft", "energy_above_hull_meV_per_atom": 44}, "notes_on_the_results": {"notes": ["By their coarse meshes of k-points, the list's energies can be several meV off.", "The lowest orders that were compared lie within 1 meV per magnetic atom of each other, so in this method the crystal would order only below about 10 K, if at all, unless other pairs of spins couple more strongly.", "The crystal's relaxation began in space group C2/m with 6 atoms in the primitive cell, and ended within 0.03 Å of the higher symmetry of space group P-3m1.", "The magnetic order is undecided, since the lowest states are too close to rank with confidence. One of them has opposed spins and no net moment, and the values are for another.", "This is the lowest state found from five collinear starts. The list's distances and energies, per O, are from rougher runs with fewer k-points, on the structure relaxed from parallel spins. With the two compared states relaxed and with the full k-points, the best other state lies within 0.1 meV per O of it. The list leaves out the state without moments, which lies at +735."]}}